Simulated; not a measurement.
{"formula": "Li2USn3Se6", "space_group": "C2/m", "property": "orbital make-up of the electronic states", "method": {"name": "r²SCAN+rVV10, with Löwdin's projections of the states", "program": "our DFT code", "known_error": "In our tests on 61 crystals, our DFT code and VASP agreed within 0.05 eV on a centre and 1 point on a share nine times in ten, but another choice of orbitals often changes a share by 10 to 60% of itself, and typically moves a centre by 0.1 eV, or by 0.3 for an early metal's d and 0.7 for a metal's p."}, "notes": ["Our DFT code projects the states on free atoms' orbitals, made orthogonal by Löwdin's method, and our own script averages over energy, so counts and shares are approximate.", "A shell's centre is the mean energy of the middle 80% of its filled states, over all its element's atoms, and its marks are the means around their 10% and 90% points. Its count includes its share of the bonds, so a formally empty shell has one too.", "Energies are from the valence-band top, and states are counted down to −12 eV, or −17 for U 6d, Sn 5s, Sn 5p and Se 4p. A shell may have gaps between its marks, so its centre is a mean and needn't be a level. Weight in a distant band can pull a mark far out, and the centre too.", "In reality the 5f states of U are much changed by spin–orbit coupling and by correlation, which are left out, so their figures are only a rough guide.", "The shares of the highest filled and the lowest empty state are means over any states that are degenerate with them. Those within 0.3 eV can differ, since a flatter band nearby can outweigh that state.", "The rest of the states lies in shells that aren't named, such as most elements' outer s, or in no orbital, as between the atoms. Most metals' empty p shells aren't projected on, so their neighbours' counts and shares take in part of that weight.", "The d shell of U is wide enough to take in part of the neighbours' states, so its weight in the filled states can be too high.", "These states are calculated without spin–orbit coupling, which would split Se 4p and Sn 5p.", "The remaining notes are on the crystal's structure and ground state.", "A partly filled 5f shell has several states in r²SCAN, and a calculation can end in one that is up to 0.1 eV per atom above the lowest, with another gap and another ranking of the magnetic orders.", "The ground state's moments on uranium are the spins alone, without the orbital moments that spin–orbit coupling brings. The real moments on uranium, and their order, may be quite different, or they may vanish.", "r²SCAN puts the filled 5f levels of uranium too high and the empty ones too low, so the real gap may be much wider than r²SCAN's.", "r²SCAN+rVV10 can choose the wrong magnetic order, or give one to a crystal that really has none."], "caution": "The crystal's structure or ground state is in some doubt; see the notes after the results.", "structure": {"cell": {"a": 7.09, "b": 12.279, "c": 7.351, "beta": 108.08}, "sites": [["Li", "4g", 0, 0.3228, 0], ["U", "2a", 0, 0, 0], ["Sn", "2d", 0, 0.5, 0.5], ["Sn", "4h", 0, 0.1639, 0.5], ["Se", "4i", 0.2413, 0, 0.7504], ["Se", "8j", 0.2419, 0.1618, 0.2289]], "relaxed_in": "r²SCAN+rVV10", "starting_structure": "a calculated one from the Alexandria database"}, "values": {"filled_shells": {"U 6d": {"electrons_per_atom": 2.4, "centre_eV": null, "lower_mark_eV": null, "upper_mark_eV": -1.4}, "U 5f": {"electrons_per_atom": 2.9, "centre_eV": -1.0, "lower_mark_eV": -2.8, "upper_mark_eV": -0.5}, "Sn 5s": {"electrons_per_atom": 1.9, "centre_eV": -6.01, "lower_mark_eV": -8.7, "upper_mark_eV": -1.1}, "Sn 5p": {"electrons_per_atom": 1.6, "centre_eV": null, "lower_mark_eV": null, "upper_mark_eV": -2.5}, "Se 4p": {"electrons_per_atom": 4.6, "centre_eV": -3.17, "lower_mark_eV": -5.5, "upper_mark_eV": -1.6}}, "shares_within_0.3_eV_of_the_valence_band_top_percent": {"U 5f": 40, "Se 4p": 37, "Sn 5s": 16, "Sn 5p": 3, "U 6d": 2, "the rest": 3}, "shares_within_0.3_eV_of_the_conduction_band_bottom_percent": {"U 5f": 74, "Se 4p": 14, "Sn 5p": 6, "Sn 5s": 2, "U 6d": 1, "the rest": 3}, "shares_of_the_highest_filled_state_percent": {"Se 4p": 42, "U 5f": 36, "Sn 5s": 19, "Sn 5p": 1, "the rest": 3}, "shares_of_the_lowest_empty_state_percent": {"U 5f": 73, "Se 4p": 13, "Sn 5p": 7, "U 6d": 1, "Sn 5s": 1, "the rest": 4}}, "ground_state": {"method": "r²SCAN+rVV10", "program": "our DFT code", "energy_above_hull_meV_per_atom": 54, "magnetic_order": "antiferromagnetic"}, "notes_on_the_results": {"notes": ["Part of U 6d lies far down, among the s bands, which pull its lower mark down to −13.4 eV, and can pull its centre too, which comes out at −4.88 eV, so neither is given as a value.", "Part of Sn 5p lies far down, among the s bands, which pull its lower mark down to −12.8 eV, and can pull its centre too, which comes out at −4.83 eV, so neither is given as a value.", "The remaining notes are on the crystal's structure and ground state.", "The ground state's band edges weren't searched for again with spin–orbit coupling, so its gap with that may be too wide."]}, "run_times": {"this_property": ["Our DFT code, r²SCAN+rVV10 single point with density of states (24 atoms, 80 k-points, 288-point k-mesh for the density of states, spin-polarised): 15 min on 16 vCPUs (Intel Xeon)."]}}